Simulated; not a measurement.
{"series": "Ions by the loss of NMe2 from MoOₙ(NMe2), in the gas", "what_changes": "the number of O ligands, n", "about": "These values are gathered from the members' own records, and the series may have further members that aren't given here. A pair of members is compared in the methods that have both. The methods disagree on it if two put it in opposite orders, each by more than any stated margin, and it's otherwise too close to tell if one is within that margin. Signs are counted likewise. A percentage is null where the mean size is within the margin. Agreement between methods doesn't show that they're right.", "quantities": [{"quantity": "the threshold at 0 K of dissociative attachment, with the electron on what is lost, in eV", "methods_and_checks": ["A threshold is the least energy that an electron has to bring for the parts at rest, with no barrier or resonance calculated, and a negative one means that the step gives out energy. Single points in PySCF, in a triple-zeta basis with diffuse functions (quadruple zeta for CCSD(T)), on ωB97X-D3(BJ) structures, with a shared spin–orbit shift and, unless the value is vertical, zero-point energy. A member may never have been made. Each ion has the lowest form that any start reached. Other isomers weren't searched for, and may lie lower. Thresholds of attachment aren't checked against measurements."], "members": [{"member": "e⁻ + Mo(NMe2) → Mo + NMe2⁻", "ωB97M-V": 1.71, "PBE0-D3(BJ)": 1.71, "r²SCAN-D4": 1.66, "B2GP-PLYP-D3(BJ)": 1.87, "CCSD(T)": 1.73}, {"member": "e⁻ + MoO(NMe2) → MoO + NMe2⁻", "ωB97M-V": 3.1, "PBE0-D3(BJ)": 3.12, "r²SCAN-D4": 3.1, "B2GP-PLYP-D3(BJ)": 3.31, "CCSD(T)": 3.22}, {"member": "e⁻ + MoO2(NMe2) → MoO2 + NMe2⁻", "ωB97M-V": 3.35, "PBE0-D3(BJ)": 3.39, "r²SCAN-D4": 3.38, "B2GP-PLYP-D3(BJ)": 3.55, "CCSD(T)": 3.52}], "agreement": {"margin": 0.05, "all methods": {"on_each_member's_sign": {"agree": 3, "disagree": 0}, "on_each_pair's_order": {"agree": 3, "disagree": 0}}, "PBE0-D3(BJ) against ωB97M-V": {"on_each_member's_sign": {"agree": 3, "disagree": 0}, "on_each_pair's_order": {"agree": 3, "disagree": 0}, "mean_difference": 0.02, "mean_absolute_difference_as_percent_of_the_mean_size": 0.7, "mean_absolute_difference_in_changes_between_members_as_percent_of_their_mean_size": 2.4}, "r²SCAN-D4 against ωB97M-V": {"on_each_member's_sign": {"agree": 3, "disagree": 0}, "on_each_pair's_order": {"agree": 3, "disagree": 0}, "mean_difference": -0.00667, "mean_absolute_difference_as_percent_of_the_mean_size": 1.0, "mean_absolute_difference_in_changes_between_members_as_percent_of_their_mean_size": 4.9}, "B2GP-PLYP-D3(BJ) against ωB97M-V": {"on_each_member's_sign": {"agree": 3, "disagree": 0}, "on_each_pair's_order": {"agree": 3, "disagree": 0}, "mean_difference": 0.19, "mean_absolute_difference_as_percent_of_the_mean_size": 7.0, "mean_absolute_difference_in_changes_between_members_as_percent_of_their_mean_size": 3.0}, "CCSD(T) against ωB97M-V": {"on_each_member's_sign": {"agree": 3, "disagree": 0}, "on_each_pair's_order": {"agree": 3, "disagree": 0}, "mean_difference": 0.103, "mean_absolute_difference_as_percent_of_the_mean_size": 3.8, "mean_absolute_difference_in_changes_between_members_as_percent_of_their_mean_size": 9.1}}}, {"quantity": "the threshold at 0 K of dissociative ionisation, in eV", "methods_and_checks": ["A threshold is the least energy that an electron has to bring for the parts at rest, with no barrier or resonance calculated, and a negative one means that the step gives out energy. Single points in PySCF, in a triple-zeta basis with diffuse functions (quadruple zeta for CCSD(T)), on ωB97X-D3(BJ) structures, with a shared spin–orbit shift and, unless the value is vertical, zero-point energy. A member may never have been made. Each ion has the lowest form that any start reached. Other isomers weren't searched for, and may lie lower. The check that follows covers only the members that are marked as within it. On 16 measured thresholds of dissociative ionisation (of halomethanes, three hydrides and three carbonyls), ωB97M-V is off by a mean of 0.25 eV (2.1%), which passes the limit of 3% that was set beforehand, as do its trends."], "members": [{"member": "e⁻ + Mo(NMe2) → Mo⁺ + NMe2 + 2 e⁻", "ωB97M-V": 9.09, "PBE0-D3(BJ)": 9.31, "r²SCAN-D4": 9.54, "B2GP-PLYP-D3(BJ)": 9.3, "CCSD(T)": 9.32}, {"member": "e⁻ + MoO(NMe2) → MoO⁺ + NMe2 + 2 e⁻", "note": "The methods disagree on the spin of MoO⁺: the doublet is lower in ωB97M-V, by up to 0.10 eV. The relaxed MoO⁺ is taken as the quartet in every method.", "ωB97M-V": 11.1, "PBE0-D3(BJ)": 11.15, "r²SCAN-D4": 11.18, "B2GP-PLYP-D3(BJ)": 11.17, "CCSD(T)": 11.15}, {"member": "e⁻ + MoO2(NMe2) → MoO2⁺ + NMe2 + 2 e⁻", "note": "In the reference determinant of B2GP-PLYP-D3(BJ), MoO2⁺ is a mixture of spins (⟨S²⟩ is 0.91, against 0.75 for a pure doublet), which makes B2GP-PLYP-D3(BJ) less sure.", "ωB97M-V": 12.45, "PBE0-D3(BJ)": 12.48, "r²SCAN-D4": 12.42, "B2GP-PLYP-D3(BJ)": 12.62, "CCSD(T)": 12.49}], "agreement": {"margin": 0.05, "all methods": {"on_each_member's_sign": {"agree": 3, "disagree": 0}, "on_each_pair's_order": {"agree": 3, "disagree": 0}}, "PBE0-D3(BJ) against ωB97M-V": {"on_each_member's_sign": {"agree": 3, "disagree": 0}, "on_each_pair's_order": {"agree": 3, "disagree": 0}, "mean_difference": 0.1, "mean_absolute_difference_as_percent_of_the_mean_size": 0.9, "mean_absolute_difference_in_changes_between_members_as_percent_of_their_mean_size": 5.7}, "r²SCAN-D4 against ωB97M-V": {"on_each_member's_sign": {"agree": 3, "disagree": 0}, "on_each_pair's_order": {"agree": 3, "disagree": 0}, "mean_difference": 0.167, "mean_absolute_difference_as_percent_of_the_mean_size": 1.7, "mean_absolute_difference_in_changes_between_members_as_percent_of_their_mean_size": 14.3}, "B2GP-PLYP-D3(BJ) against ωB97M-V": {"on_each_member's_sign": {"agree": 3, "disagree": 0}, "on_each_pair's_order": {"agree": 3, "disagree": 0}, "mean_difference": 0.15, "mean_absolute_difference_as_percent_of_the_mean_size": 1.4, "mean_absolute_difference_in_changes_between_members_as_percent_of_their_mean_size": 4.2}, "CCSD(T) against ωB97M-V": {"on_each_member's_sign": {"agree": 3, "disagree": 0}, "on_each_pair's_order": {"agree": 3, "disagree": 0}, "mean_difference": 0.107, "mean_absolute_difference_as_percent_of_the_mean_size": 1.0, "mean_absolute_difference_in_changes_between_members_as_percent_of_their_mean_size": 5.7}}}, {"quantity": "the threshold at 0 K of dissociative attachment, with the electron on what remains, in eV", "methods_and_checks": ["A threshold is the least energy that an electron has to bring for the parts at rest, with no barrier or resonance calculated, and a negative one means that the step gives out energy. Single points in PySCF, in a triple-zeta basis with diffuse functions (quadruple zeta for CCSD(T)), on ωB97X-D3(BJ) structures, with a shared spin–orbit shift and, unless the value is vertical, zero-point energy. A member may never have been made. Each ion has the lowest form that any start reached. Other isomers weren't searched for, and may lie lower. Thresholds of attachment aren't checked against measurements."], "members": [{"member": "e⁻ + Mo(NMe2) → Mo⁻ + NMe2", "ωB97M-V": 1.56, "PBE0-D3(BJ)": 1.76, "r²SCAN-D4": 1.74, "B2GP-PLYP-D3(BJ)": 1.76, "CCSD(T)": 1.54}, {"member": "e⁻ + MoO(NMe2) → MoO⁻ + NMe2", "note": "The methods disagree on the spin of MoO⁻: the sextet is lower in PBE0-D3(BJ) and r²SCAN-D4, by up to 0.23 eV. The relaxed MoO⁻ is taken as the quartet in every method.", "ωB97M-V": 2.38, "PBE0-D3(BJ)": 2.6, "r²SCAN-D4": 2.62, "B2GP-PLYP-D3(BJ)": 2.72, "CCSD(T)": 2.5}, {"member": "e⁻ + MoO2(NMe2) → MoO2⁻ + NMe2", "ωB97M-V": 1.73, "PBE0-D3(BJ)": 1.74, "r²SCAN-D4": 1.81, "B2GP-PLYP-D3(BJ)": 2.14, "CCSD(T)": 1.96}], "agreement": {"margin": 0.05, "all methods": {"on_each_member's_sign": {"agree": 3, "disagree": 0}, "on_each_pair's_order": {"agree": 2, "disagree": 0, "too_close_to_tell": 1}}, "PBE0-D3(BJ) against ωB97M-V": {"on_each_member's_sign": {"agree": 3, "disagree": 0}, "on_each_pair's_order": {"agree": 2, "disagree": 0, "too_close_to_tell": 1}, "mean_difference": 0.143, "mean_absolute_difference_as_percent_of_the_mean_size": 7.6, "mean_absolute_difference_in_changes_between_members_as_percent_of_their_mean_size": 25.6}, "r²SCAN-D4 against ωB97M-V": {"on_each_member's_sign": {"agree": 3, "disagree": 0}, "on_each_pair's_order": {"agree": 3, "disagree": 0}, "mean_difference": 0.167, "mean_absolute_difference_as_percent_of_the_mean_size": 8.8, "mean_absolute_difference_in_changes_between_members_as_percent_of_their_mean_size": 19.5}, "B2GP-PLYP-D3(BJ) against ωB97M-V": {"on_each_member's_sign": {"agree": 3, "disagree": 0}, "on_each_pair's_order": {"agree": 3, "disagree": 0}, "mean_difference": 0.317, "mean_absolute_difference_as_percent_of_the_mean_size": 16.8, "mean_absolute_difference_in_changes_between_members_as_percent_of_their_mean_size": 25.6}, "CCSD(T) against ωB97M-V": {"on_each_member's_sign": {"agree": 3, "disagree": 0}, "on_each_pair's_order": {"agree": 3, "disagree": 0}, "mean_difference": 0.11, "mean_absolute_difference_as_percent_of_the_mean_size": 6.5, "mean_absolute_difference_in_changes_between_members_as_percent_of_their_mean_size": 30.5}}}]}